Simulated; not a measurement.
{"formula": "La5RuPb3", "space_group": "P6_3/mcm", "property": "Mössbauer parameters", "of": {"nucleus": "99Ru"}, "method": {"name": "r²SCAN", "program": "dft", "known_error": "In our tests its isomer shifts missed 11 measured ones by 0.06 mm/s on average, of a range of 1.9."}, "notes": ["The parameters are for atoms at rest. Velocities are for the γ ray of 89.4 keV. The coupling is eQVzz, for the excited level's tabulated quadrupole moment Q of +231 mb (Stone, IAEA, INDC(NDS)-0833, 2021).", "The isomer shift is against Ru metal, from the density at the nucleus by a straight line that is fitted to the measured shifts of 11 sites. Four of those are complex ions, which we calculated in salts of our own choice. We haven't compared this nucleus's calculated couplings with measured ones.", "Spin–orbit coupling is left out, which can move the gradients at and beside Pb. In our tests it moved some heavy elements' by next to nothing, and Bi's in Bi₂Se₃ by over half."], "values": {"sites": {"Ru": {"isomer_shift_mm_per_s": 0.47, "quadrupole_coupling_mm_per_s": -0.04, "Vzz_1e21_V_per_m2": -0.47, "asymmetry": 0, "Vzz_axis": "along c"}}}, "structure": {"cell": {"a": 9.715, "c": 7.17}, "sites": [["La", "4d", "1/3", "2/3", 0], ["La", "6g", 0.2296, 0, 0.25], ["Ru", "2b", 0, 0, 0], ["Pb", "6g", 0.5894, 0, 0.25]], "relaxed_in": "r²SCAN", "starting_structure": "a calculated one from the Materials Project"}, "ground_state": {"method": "r²SCAN", "program": "dft", "energy_above_hull_meV_per_atom": 52, "magnetic_order": "none"}, "notes_on_the_results": {"notes": ["By Löwdin's projections, Ru's d orbitals hold 7.55 electrons, and dxy + dx²−y² − (dxz + dyz)/2 − dz² is +0.07, with z along the axis of Vzz. These counts move charge from anions to cations, so they compare only between sites with like neighbours, and to about 0.03 electron. A positive imbalance makes Vzz more positive, but uneven p orbitals, which aren't counted, often outweigh it."]}, "run_times": {"this_property": ["r²SCAN single point with electric field gradients (18 atoms, 441 k-points): 23 s on 16 vCPUs (AMD EPYC).", "r²SCAN single point with electric field gradients (18 atoms, 175 k-points): 40 s on 4 vCPUs (AMD EPYC).", "r²SCAN single point (18 atoms, 175 k-points): 68 s on 4 vCPUs (AMD EPYC).", "Together these used 13 vCPU-minutes."]}}